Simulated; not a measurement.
{"formula": "Sc4ON3", "space_group": "Pm-3m", "property": "Bader charges", "method": {"name": "r²SCAN, with Bader's analysis of the density", "program": "our DFT code", "known_error": "In our tests on over 100 crystals, our DFT code's and VASP's mean charges of an element differed by 0.01 e in the median, and by about 0.3 e at most, in perchlorates, where our DFT code's match a calculation with all the electrons."}, "notes": ["A Bader charge is not an oxidation state: in a salt it's usually smaller, and in an alloy it also counts how the atoms share the space.", "Our own script averages the atoms' charges, and gives any maximum of the density on a bond between two like atoms of a non-metal or metalloid to those atoms.", "Electrons between the atoms, as in an electride, count as an atom's unless the density has a maximum there."], "structure": {"cell": {"a": 4.478}, "sites": [["Sc", "1a", 0, 0, 0], ["Sc", "3c", 0, 0.5, 0.5], ["O", "1b", 0.5, 0.5, 0.5], ["N", "3d", 0.5, 0, 0]], "relaxed_in": "r²SCAN", "starting_structure": "a calculated one from the Open Quantum Materials Database"}, "values": {"mean_charges_e": {"Sc": 1.83, "O": -1.51, "N": -1.93}, "mean_basin_volumes_Å3": {"Sc": 8.8, "O": 12.2, "N": 14.1}}, "ground_state": {"method": "r²SCAN", "program": "our DFT code", "energy_above_hull_meV_per_atom": 12, "magnetic_order": "none"}, "run_times": {"this_property": ["Our DFT code, r²SCAN single point with Bader charges (8 atoms, 11×11×11 k-mesh): 8 s on 4 vCPUs (AMD EPYC)."]}}